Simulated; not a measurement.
{"fragment": "Al(CH3)3", "formula": "AlC3H9", "covered_by": "CH2CHCH2*, 3 in the cell, or 3.0 a nm²", "face": "RhAl(110)", "about": "Part of a network of reactions for the thermal atomic layer deposition of RhAl on itself. The slab was cut from the crystal at rev-vdW-DF2's lattice (a = 2.990 Å), and is 6.4 Å thick, with its lowest 50% of atoms held and Al and Rh outermost. In rev-vdW-DF2 it had the lowest surface energy of 8 endings of 5 low-index faces that aren't polar, each in its smallest cell, at chemical potentials midway between those of the film's equilibria with its two neighbouring solids. In rev-vdW-DF2's tests of this slab with Cl, CO and an adatom, a finer k-mesh than the energies' moved an energy of adsorption by up to 0.04 eV (2.3%), a wider cell (where the site was the same) by 0.009 eV (0.5%), and more held layers by 0.06 eV (3.7%), where the percentages are of those energies' mean size.", "method": "Plane-wave PAW DFT in our DFT code. rev-vdW-DF2 made the structures and vibrations, from starts that learned potentials proposed, and r²SCAN+rVV10, optB88-vdW and RPBE are single points on those structures. optB88-vdW is close kin to rev-vdW-DF2, so their agreement shows little. RPBE has no dispersion, so it binds large fragments too weakly, to the slab and to each other. A star marks what is adsorbed. Energies are electronic, with no zero-point energy unless they say so. PET-MAD ran with D3 dispersion. The slab is Al32Rh32, with its lowest 32 atoms held, in a cell of 1.01 nm² by 25 Å, with a dipole correction. Its k-mesh is 2×2 shifted for structures and 3×3 for energies, which are extrapolated from a Gaussian smearing of 0.2 eV. Each energy had a search for lower electronic states. rev-vdW-DF2's also tested for a magnet, and the other methods have spin only where it found one. In a bond or a structure the slab's atoms are marked (s) and the layer's (l), and z is from the slab's highest atom under the layer alone. Atoms count as bonded within 1.22 times the sum of their covalent radii plus 0.1 Å, and hollows of different stacking aren't told apart. Wavenumbers are with the slab held still, so by the reduced mass the stretch of a bond to one of its atoms is too low, by up to about half where that atom is much the lighter. The layer is held still too, so the stretch of a heavy atom's bond to one of its light atoms can be several times too low. The layer's copies are spectators, and whatever the equation names is added to them. Every structure has that same count, which stay whole on the slab but are arranged anew, and its energy is taken against the layer alone, as its own search arranged it, which needn't be the lowest way. What is added can squeeze the spectators into the rest of a small cell, which can cost more than on a wide face at this coverage. Only a metal atom that is added, bare or in a complex, may bond to spectators, and not if one of its ligands is their like. Any other bond to one counts as another species, and so as another step. Whether such a layer would form, or last at a process's temperature, isn't tested here.", "the_layer_alone_in_rev-vdW-DF2": {"copies_by_their_bonds": {"C to 1 Rh (×3)": 3}}, "known_errors": ["Against 9 binding energies of H, O and small molecules on Ru, Rh and Ir, derived from measurements, the mean absolute error was 0.33 eV (29% of the mean size) in rev-vdW-DF2, 0.49 (43%) in r²SCAN+rVV10, 0.33 (29%) in optB88-vdW and 0.29 (25%) in RPBE. In rev-vdW-DF2, all of them were too strong. RPBE's error is mostly that of NH₃ and two alkanes, which it binds too weakly or not at all. In rev-vdW-DF2, 7 differences between them of over 0.2 eV (0.61 on average) were 25% off, and 100% had the right sign. So rev-vdW-DF2 missed our pass mark (0.2 eV and 25%, with differences under 50% off and 85% right in sign). Trends between faces are barely tested. No measured case had a halogen, a precursor or a large ligand, or was on Mo or a compound.", "In all 26 whole reactions that were checked against tabulated enthalpies (of metal halides, carbonyls and RuO₄), all four methods put the way from the gaseous precursor to the film too far uphill, by a mean 1.6 to 1.9 eV a molecule (47% to 57% of the mean size). Their spread doesn't show this error, and how it's shared among the steps is unknown.", "That check is of clean faces. Among spectators only two values were checked, water's binding among O on Ru and CO's barrier to burning among O on Rh (with 0.44 of a layer, against the measured 0.5), and the mean absolute error was 0.18 eV (20% of the mean size) in rev-vdW-DF2, 0.33 (37%) in r²SCAN+rVV10, 0.18 (21%) in optB88-vdW and 0.27 (30%) in RPBE. These are too few for a pass.", "A lower arrangement may exist. A fragment that is no step's reactant has seldom had such a start.", "Of 161 random states and tops on covered faces, a search twice as long from another seed found one lower by over 0.1 eV for 29 (18%), by 1.12 eV at most, and only a higher one for 25. It found one for 1 of the 2 that had none.", "In 14 random cases with no spin in the narrower cells, VASP's r²SCAN+rVV10 gave the saddles' heights over their two ends within 0.008 eV of this program's on average (1.0% of their mean size), and 0.04 eV at worst."], "search": "The learned potential PET-MAD relaxed 56 starts, and then 32 changes to the lowest. The starts brought the free molecule down onto the layer or into a hole in it, or took its poses from the clean face, so a lower form may lie behind a barrier. Another learned potential relaxed the lowest again. DFT relaxed 4 of the proposed structures.", "reaction": "Al(CH3)3(g) → Al(CH3)3*", "its_energy_eV": {"covered": {"rev-vdW-DF2": -1.17, "r²SCAN+rVV10": -1.45, "optB88-vdW": -1.16, "RPBE": 0.47, "range": "1.92 eV, 181% of their mean size (0.29 eV without RPBE)", "signs": "differ, but only by RPBE's"}, "clean": {"rev-vdW-DF2": -1.47, "r²SCAN+rVV10": -1.67, "optB88-vdW": -1.43, "RPBE": -0.42}}, "rise_from_the_clean_face_eV": {"rev-vdW-DF2": 0.3, "r²SCAN+rVV10": 0.22, "optB88-vdW": 0.27, "RPBE": 0.89, "range": "0.67 eV, 160% of their mean size (0.08 eV without RPBE)", "signs": "agree"}, "entrance": "PET-MAD pressed the molecule through the layer onto the slab and lifted it off in several ways, and DFT relaxed only the highest point of the lowest one or two, with the height of its centre held and springs that keep its bonds from stretching far, which can raise it. A point whose layer then moved by over 0.8 Å is passed over, so the easiest way in may be lower. It lay 5.1 Å from the slab, and at -0.18 eV against the free molecule in rev-vdW-DF2. So no clear barrier over the gas was seen, but the potential may hide one further in. The layer moved by up to 0.3 Å in that relaxation, so a point further in may lie higher.", "in_rev-vdW-DF2": {"bonded": "Al to 1 Al and 2 Rh; C to 1 Rh", "bonded_on_the_clean_face": "Al to 2 Al and 2 Rh; C to 1 Rh", "bonds_to_the_slab_Å": {"Al1–Rh(s)": [2.52, 2.77], "Al1–Al(s)": [3.0], "C6–Rh(s)": [2.23]}, "own_bonds_Å": {"Al1–C2": 2.0, "Al1–C6": 2.32, "Al1–H7": 1.96, "Al1–C10": 2.01}, "bader_charge_e": 0.21, "bader_charges_e": {"Al1": 2.13, "C2": -0.66, "C6": -0.36, "C10": -0.66}, "work_function_eV": {"the_layer_alone": 3.93, "with_it": 4.13}, "wavenumbers_cm-1": "99 103 120 131 146 173 199 215 237 243 262 305 393 548 557 589 604 632 676 687 747 1156 1165 1253 1358 1396 1401 1406 1411 1466 2839 2912 2913 2974 2978 2998 3003 3014 3056", "to_the_nearest_spectators_Å": ["H8–H(l) 1.93", "H5–H(l) 1.94", "H12–H(l) 1.98"], "structure_Å": "Al1 0.00 0.00 2.12; C2 -1.38 0.96 3.20; H3 -1.57 0.39 4.12; H4 -0.99 1.95 3.52; H5 -2.36 1.14 2.72; C6 -1.06 -2.06 2.29; H7 -0.52 -1.60 3.14; H8 -0.72 -3.10 2.36; H9 -2.12 -2.03 2.59; C10 1.53 -0.28 3.38; H11 1.16 -0.16 4.42; H12 2.00 -1.28 3.33; H13 2.34 0.45 3.25; Al(s) -1.88 0.86 -0.06; Rh(s) 0.69 0.78 -0.18; Rh(s) -0.98 -1.62 0.10; H(l) -2.15 -4.37 2.51; H(l) -2.93 2.98 2.56; H(l) 3.79 -1.23 2.49"}, "run_times": ["a search for a fragment's layers with the learned potential PET-MAD (144 atoms): 6,071 s on 16 vCPUs (AMD EPYC).", "anneals by molecular dynamics, and relaxations with a learned potential, and not DFT (88 atoms): 100 s on one shared H100.", "relaxations with a learned potential, and not DFT, 2 runs (88 to 101 atoms): 2 s each on one shared H100.", "rev-vdW-DF2 relaxation of a slab in our DFT code, 9 runs (88 to 101 atoms): 90 to 197 s each on 16 vCPUs (AMD EPYC, Intel Xeon).", "rev-vdW-DF2 single point on a slab in our DFT code, with a search for lower electronic states, 7 runs (88 to 101 atoms): 21 to 475 s each on 16 vCPUs (AMD EPYC, Intel Xeon).", "a search for a fragment's poses with the learned potential PET-MAD (77 atoms): 638 s on 16 vCPUs (Intel Xeon).", "a search for a fragment's poses among spectators with the learned potential PET-MAD (101 atoms): 806 s on 16 vCPUs (AMD EPYC).", "r²SCAN+rVV10 single point on a slab in our DFT code, with a search for lower electronic states, 4 runs (88 to 101 atoms): 116 to 142 s each on 16 vCPUs (AMD EPYC).", "optB88-vdW single point on a slab in our DFT code, with a search for lower electronic states, 4 runs (88 to 101 atoms): 42 to 174 s each on 16 vCPUs (AMD EPYC, Intel Xeon).", "RPBE single point on a slab in our DFT code, with a search for lower electronic states, 4 runs (88 to 101 atoms): 24 to 42 s each on 16 vCPUs (AMD EPYC, Intel Xeon).", "rev-vdW-DF2 force constants of an adsorbate by finite differences in our DFT code, 3 runs (101 atoms): 352 to 405 s each on 16 vCPUs (AMD EPYC, Intel Xeon).", "rev-vdW-DF2 relaxation with a molecule's height held in our DFT code, with the learned potential PET-MAD choosing the steps, 2 runs (101 atoms): 137 to 286 s each on 16 vCPUs (AMD EPYC, Intel Xeon)."]}